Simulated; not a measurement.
{"formula": "GaAlAs2", "space_group": "P-4m2", "property": "a dopant's or impurity's charge states, levels and formation energy", "of": {"defect": "Pt on Ga's site"}, "series": ["Guests on Ga's site in GaAlAs2 (P-4m2)", "Pt on Ga's site in different crystals"], "results": {"r²SCAN": {"method": {"name": "r²SCAN supercell at one k-point, searched from several starting structures in PBEsol, corrected for its size, and set against HSE06's band edges, with the energies of the states that are stable or nearly so from a larger supercell of 96 atoms at four k-points", "program": "VASP 6.6.1 for the supercells and the alignment of the band edges, and our DFT code for the host's permittivities, gap in HSE06 and competing phases, with our own scripts for the search, the relaxations and the size correction", "known_error": "As it's run here, against 33 measured levels of 4d and 5d metals on a site (21 in Si or Ge), this method was 0.18 eV off on average, or 14% of the gap (35% at worst), and mostly too high, where guessing mid-gap is 26% off. Any that it didn't find in the gap (5) count as at its edge. That passed our mark. The tests of the method as it's run here weren't blind: the calculation, and our rules for which values count, were refined after results on those cases had been seen, though nothing was fitted to them. Formation energies were checked only for 8 interstitial 3d metals in Si, and were 0.43 eV (16%) from measured ones on average, and mostly too low.", "formation_energies": "They are VASP's, all raised by 0.02 eV, which is our DFT code's difference from it on single points at a charge of −1, each with its own elements. That is because VASP's PAW files here are lighter."}, "values": {"host_band_gap_in_HSE06_eV": 1.85, "stable_charges": [2, 1, 0, -1, -2], "transition_levels": [{"charges": "+2/+1", "above_valence_band_eV": 0.05, "below_conduction_band_eV": 1.8}, {"charges": "+1/0", "above_valence_band_eV": 0.45, "below_conduction_band_eV": 1.4}, {"charges": "0/-1", "above_valence_band_eV": 0.88, "below_conduction_band_eV": 0.96}, {"charges": "-1/-2", "above_valence_band_eV": 1.52, "below_conduction_band_eV": 0.32}], "formation_energy_with_fermi_level_at_valence_band_top_eV": {"+3": 2.87, "+2": 2.31, "+1": 2.36, "0": 2.8, "-1": 3.69, "-2": 5.21, "-3": 7.44}, "formation_energy_with_fermi_level_in_mid_gap_eV": 2.76, "growth_for_these_energies": {"favours_the_defect": "most", "chemical_potentials_from_elements_at_0_K_eV": {"Pt": -1.24, "Ga": -0.64}, "in_equilibrium_with": ["solid GaAs from the Materials Project", "solid PtAs₂ from the Materials Project", "solid AlAs from the Materials Project", "solid PtAl from the Materials Project"]}, "unpaired_electrons": {"+2": 1, "+1": null, "0": null, "-1": null, "-2": 1}, "capture_of_a_carrier": {"check_of_the_relaxation_energy": {"method": "r²SCAN in VASP, on its own structures, corrected for each cell's size", "in_the_first_supercell_at_one_k_point_eV": 0.12, "in_96_atoms_with_four_k_points_eV": 0.15}, "charge_before": 0, "captures": "electron", "zero_phonon_line_eV": 0.96, "relaxation_energy_eV": 0.12, "mean_phonon_energy_meV": 31, "huang_rhys_factor": 4.0, "classical_barrier_to_nonradiative_capture_eV": 1.43, "emission_peak_if_radiative_eV": 0.84, "emission_width_at_300_K_eV": 0.2}}, "bader_charges": {"method": "Bader's partition of r²SCAN's density in our DFT code, on VASP's structures and spins, in units of e. They are usually much smaller than formal charges.", "by_the_cell's_charge": {"+2": {"guest": -0.29, "atom_that_it_replaces": 0.78, "nearest_neighbours": [{"element": "As", "count": 4, "mean_charge": -0.98, "in_the_perfect_crystal": -1.45}]}, "+1": {"guest": -0.29, "atom_that_it_replaces": 0.78, "nearest_neighbours": [{"element": "As", "count": 4, "mean_charge": -1.08, "in_the_perfect_crystal": -1.45}]}, "0": {"guest": -0.34, "atom_that_it_replaces": 0.78, "nearest_neighbours": [{"element": "As", "count": 4, "mean_charge": -1.16, "in_the_perfect_crystal": -1.45}]}, "−1": {"guest": -0.36, "atom_that_it_replaces": 0.78, "nearest_neighbours": [{"element": "As", "count": 4, "mean_charge": -1.26, "in_the_perfect_crystal": -1.45}]}, "−2": {"guest": -0.47, "atom_that_it_replaces": 0.78, "nearest_neighbours": [{"element": "As", "count": 4, "mean_charge": -1.33, "in_the_perfect_crystal": -1.45}]}}}, "second_code": {"method": "Our DFT code repeated the stable states in r²SCAN as single points on VASP's structures and spins, with its own PAW files and its own energies of the elements. It then searched each for a lower electronic state, with the spin free and the atoms held. The structures, the band edges, any change in a larger supercell and any hydrogen-like estimate are taken from the first calculation, so those aren't checked.", "levels_above_valence_band": {"(+2/+1)": {"VASP_eV": 0.05, "dft_eV": 0.05, "difference_as_percent_of_the_gap": 0.0}, "(+1/0)": {"VASP_eV": 0.45, "dft_eV": 0.45, "difference_as_percent_of_the_gap": 0.3}, "(0/−1)": {"VASP_eV": 0.88, "dft_eV": 0.88, "difference_as_percent_of_the_gap": -0.2}, "(−1/−2)": {"VASP_eV": 1.52, "dft_eV": 1.52, "difference_as_percent_of_the_gap": 0.0}}, "formation_energy_from_the_elements_in_mid_gap": {"VASP_eV": 2.15, "dft_eV": 2.16, "difference_as_percent": 0.8}, "search_by_charge": {"+2": "It found no state more than 0.05 eV lower.", "+1": "It found no state more than 0.05 eV lower.", "0": "It found no state more than 0.05 eV lower.", "−1": "It found no state more than 0.05 eV lower.", "−2": "It found no state more than 0.05 eV lower."}}}, "HSE06": {"method": {"name": "HSE06 supercell at one k-point, with the atoms relaxed from where r²SCAN left them after a search in PBEsol, and corrected for its size, with r²SCAN's changes of energy in a larger supercell of 96 atoms at four k-points", "program": "Our DFT code, after the semilocal runs in VASP 6.6.1, with our own scripts for the search, the relaxations and the size correction", "known_error": "As it's run here, against 33 measured levels of 4d and 5d metals on a site (21 in Si or Ge), this method was 0.12 eV off on average, or 10% of the gap (32% at worst), and mostly too high, where guessing mid-gap is 26% off. Any that it didn't find in the gap (6) count as at its edge. That passed our mark. The tests of the method as it's run here weren't blind: the calculation, and our rules for which values count, were refined after results on those cases had been seen, though nothing was fitted to them."}, "values": {"host_band_gap_eV": 1.85, "stable_charges": [1, 0, -1, -2], "transition_levels": [{"charges": "+1/0", "above_valence_band_eV": 0.33, "below_conduction_band_eV": 1.51}, {"charges": "0/-1", "above_valence_band_eV": 0.82, "below_conduction_band_eV": 1.03}, {"charges": "-1/-2", "above_valence_band_eV": 1.5, "below_conduction_band_eV": 0.34}], "capture_of_a_carrier": {"check_of_the_relaxation_energy": {"method": "r²SCAN in VASP, on its own structures, corrected for each cell's size", "in_the_first_supercell_at_one_k_point_eV": 0.12, "in_96_atoms_with_four_k_points_eV": 0.15}, "charge_before": 0, "captures": "electron", "zero_phonon_line_eV": 1.03, "relaxation_energy_eV": 0.14, "mean_phonon_energy_meV": 29, "huang_rhys_factor": 4.8, "classical_barrier_to_nonradiative_capture_eV": 1.4, "emission_peak_if_radiative_eV": 0.89, "emission_width_at_300_K_eV": 0.21}}}, "DD-RSH-CAM": {"method": {"name": "DD-RSH-CAM supercell at one k-point, with the atoms relaxed from where r²SCAN left them after a search in PBEsol, and corrected for its size, with r²SCAN's changes of energy in a larger supercell of 96 atoms at four k-points", "program": "Our DFT code, after the semilocal runs in VASP 6.6.1, with our own scripts for the search, the relaxations and the size correction", "known_error": "As it's run here, against 31 measured levels of 4d and 5d metals on a site (21 in Si or Ge), this method was 0.17 eV off on average, or 13% of the gap (32% at worst), and mostly too high, where guessing mid-gap is 25% off. Any that it didn't find in the gap (6) count as at its edge. That passed our mark. It gave no value for 2 more. The tests of the method as it's run here weren't blind: the calculation, and our rules for which values count, were refined after results on those cases had been seen, though nothing was fitted to them."}, "values": {"host_band_gap_eV": 2.01, "stable_charges": [2, 1, 0, -1, -2], "transition_levels": [{"charges": "+2/+1", "above_valence_band_eV": 0.01, "below_conduction_band_eV": 2.0}, {"charges": "+1/0", "above_valence_band_eV": 0.38, "below_conduction_band_eV": 1.63}, {"charges": "0/-1", "above_valence_band_eV": 0.86, "below_conduction_band_eV": 1.16}, {"charges": "-1/-2", "above_valence_band_eV": 1.56, "below_conduction_band_eV": 0.45}], "capture_of_a_carrier": {"check_of_the_relaxation_energy": {"method": "r²SCAN in VASP, on its own structures, corrected for each cell's size", "in_the_first_supercell_at_one_k_point_eV": 0.12, "in_96_atoms_with_four_k_points_eV": 0.15}, "charge_before": 0, "captures": "electron", "zero_phonon_line_eV": 1.16, "relaxation_energy_eV": 0.14, "mean_phonon_energy_meV": 29, "huang_rhys_factor": 4.9, "classical_barrier_to_nonradiative_capture_eV": 1.8, "emission_peak_if_radiative_eV": 1.01, "emission_width_at_300_K_eV": 0.21}}}}, "agreement": "The functionals r²SCAN, HSE06 and DD-RSH-CAM agree that this defect can turn positive (a donor level) or negative (an acceptor level), but not on its charges: in r²SCAN and DD-RSH-CAM it is stable at a charge of +2, +1, 0, −1 and −2; in HSE06 at +1, 0, −1 and −2. A level counts here however deep it is, and needn't dope the crystal. Of the levels that can be compared, (+1/0) differs most: r²SCAN, HSE06 and DD-RSH-CAM put it 24%, 18% and 19% of the way up their gaps, and differ by 6% of the gap. These results aren't independent: the hybrids start from r²SCAN's structures and spins, or from each other's, and try no other charge, and r²SCAN takes HSE06's band edges.", "formation_energy_from_the_elements_in_mid_gap": {"about": "The guest comes from its element at 0 K, and any atom that it replaces returns to its own, so no compound limits their chemical potentials. The Fermi level is in the middle of HSE06's gap, and each method has its own lowest charge there. The elements have r²SCAN's structures and magnetic orders in each method, but for weak moments and moves worth under 0.05 eV, and any change that r²SCAN found in a larger supercell is added in each. Unless it's noted otherwise, the r²SCAN and rev-vdW-DF2 values are VASP's, shifted by our DFT code's difference from it on single points in r²SCAN. The HSE06 value comes from the same code and supercells as its levels, with no dispersion forces. The rev-vdW-DF2 value comes from single points in VASP on r²SCAN's structures and spins, at each charge within 0.5 eV of the lowest in r²SCAN. HSE06's and rev-vdW-DF2's formation energies haven't been checked against measurements. The charge in mid-gap is −1 in r²SCAN, −1 in HSE06, 0 in rev-vdW-DF2. HSE06's value rests on elemental Pt, and a hybrid is poorly suited to a metal with partly filled d bands.", "r²SCAN": {"program": "VASP, shifted towards our DFT code", "charge": -1, "energy_eV": 2.16}, "HSE06": {"program": "our DFT code", "charge": -1, "energy_eV": 2.02, "by_charge_with_fermi_level_at_valence_band_top_eV": {"+1": 1.79, "0": 2.12, "−1": 2.94, "−2": 4.44}}, "rev-vdW-DF2": {"program": "VASP, shifted towards our DFT code", "charge": 0, "energy_eV": 2.01}, "agreement": {"on_the_sign": "they agree", "spread_eV": 0.15, "spread_as_percent_of_the_mean_size": 7}}, "explaining_quantities": {"about": "These are for the first supercell, and the charges that came out stable, except those whose energy is only an estimate. Each functional relaxes from the last one's structure, and stops once it's predicted to gain under 8 meV more (16 in r²SCAN, after its first step), so distances may be a few hundredths of an Å off its own minimum, or still the last one's. One k-point can split bonds that should be equal, by as much as 6% for a soft centre in a narrow gap, and so a splitting of that size doesn't show a real distortion. A guest's move off its site may be false too. Orbitals are Kohn–Sham ones at the supercell's one k-point, which misses the band edges, and count from that functional's own valence-band top with no correction for the cell's charge, so they aren't transition levels. The nearest atoms needn't all be bonded.", "host_band_edges_on_r²SCAN's_structure_with_the_mean_potentials_aligned": {"r²SCAN": {"valence_band_top_eV": 0.0, "conduction_band_bottom_eV": 1.45}, "HSE06": {"valence_band_top_eV": -0.2, "conduction_band_bottom_eV": 1.65}}, "host_static_permittivity_in_r²SCAN_principal_values": [11.8, 11.8, 11.8], "r²SCAN": {"moments_and_shares": "within VASP's atomic spheres", "nearest_atoms_of_the_replaced_atom_Å": {"As": [2.46, 2.46, 2.46, 2.46]}, "by_charge": {"+2": {"nearest_atoms_Å": {"As": [2.43, 2.43, 2.45, 2.45]}, "guest_off_its_site_Å": 0.06, "largest_move_of_a_host_atom_Å": 0.1, "the_cell's_moment_μB": 1, "moment_on_the_guest_μB": 0.26, "highest_filled_orbital": {"eV": -0.07, "percent_on_the_guest": 31}, "lowest_empty_orbital": {"eV": 0.19, "percent_on_the_guest": 37}}, "+1": {"is_settled": false, "nearest_atoms_Å": {"As": [2.44, 2.45, 2.45, 2.45]}, "guest_off_its_site_Å": 0.03, "largest_move_of_a_host_atom_Å": 0.05, "the_cell's_moment_μB": 2, "moment_on_the_guest_μB": 0.56, "highest_filled_orbital": {"eV": 0.07, "percent_on_the_guest": 33}, "lowest_empty_orbital": {"eV": 0.49, "percent_on_the_guest": 42}}, "0": {"is_settled": false, "nearest_atoms_Å": {"As": [2.44, 2.44, 2.44, 2.47]}, "guest_off_its_site_Å": 0.09, "largest_move_of_a_host_atom_Å": 0.15, "the_cell's_moment_μB": 1, "moment_on_the_guest_μB": 0.31, "highest_filled_orbital": {"eV": 0.3, "percent_on_the_guest": 40}, "lowest_empty_orbital": {"eV": 0.76, "percent_on_the_guest": 42}}, "-1": {"is_settled": false, "nearest_atoms_Å": {"As": [2.45, 2.46, 2.46, 2.47]}, "guest_off_its_site_Å": 0.08, "largest_move_of_a_host_atom_Å": 0.1, "the_cell's_moment_μB": 2, "moment_on_the_guest_μB": 0.65, "highest_filled_orbital": {"eV": 0.68, "percent_on_the_guest": 37}, "lowest_empty_orbital": {"eV": 1.01, "percent_on_the_guest": 50}}, "-2": {"nearest_atoms_Å": {"As": [2.44, 2.45, 2.45, 2.45]}, "guest_off_its_site_Å": 0.07, "largest_move_of_a_host_atom_Å": 0.1, "the_cell's_moment_μB": 1, "moment_on_the_guest_μB": 0.36, "highest_filled_orbital": {"eV": 0.92, "percent_on_the_guest": 51}, "lowest_empty_orbital": {"eV": 1.43, "percent_on_the_guest": 51}}}}, "HSE06": {"moments_and_shares": "Hirshfeld's and Voronoi's, in our DFT code", "nearest_atoms_of_the_replaced_atom_Å": {"As": [2.46, 2.46, 2.46, 2.46]}, "by_charge": {"+1": {"nearest_atoms_Å": {"As": [2.43, 2.43, 2.44, 2.44]}, "guest_off_its_site_Å": 0.01, "largest_move_of_a_host_atom_Å": 0.06, "the_cell's_moment_μB": 2, "moment_on_the_guest_μB": 0.64, "highest_filled_orbital": {"eV": -0.03, "percent_on_the_guest": 18}, "lowest_empty_orbital": {"eV": 0.8, "percent_on_the_guest": 27}}, "0": {"nearest_atoms_Å": {"As": [2.43, 2.43, 2.43, 2.47]}, "guest_off_its_site_Å": 0.11, "largest_move_of_a_host_atom_Å": 0.18, "the_cell's_moment_μB": 1, "moment_on_the_guest_μB": 0.35, "highest_filled_orbital": {"eV": 0.2, "percent_on_the_guest": 23}, "lowest_empty_orbital": {"eV": 1.12, "percent_on_the_guest": 26}}, "-1": {"nearest_atoms_Å": {"As": [2.44, 2.45, 2.45, 2.46]}, "guest_off_its_site_Å": 0.11, "largest_move_of_a_host_atom_Å": 0.11, "the_cell's_moment_μB": 2, "moment_on_the_guest_μB": 0.76, "highest_filled_orbital": {"eV": 0.59, "percent_on_the_guest": 22}, "lowest_empty_orbital": {"eV": 1.42, "percent_on_the_guest": 34}}, "-2": {"nearest_atoms_Å": {"As": [2.44, 2.44, 2.44, 2.44]}, "guest_off_its_site_Å": 0.08, "largest_move_of_a_host_atom_Å": 0.13, "the_cell's_moment_μB": 1, "moment_on_the_guest_μB": 0.42, "highest_filled_orbital": {"eV": 0.83, "percent_on_the_guest": 26}, "lowest_empty_orbital": {"eV": 1.88, "percent_on_the_guest": 36}}}}, "DD-RSH-CAM": {"moments_and_shares": "Hirshfeld's and Voronoi's, in our DFT code", "nearest_atoms_of_the_replaced_atom_Å": {"As": [2.46, 2.46, 2.47, 2.47]}, "by_charge": {"+2": {"nearest_atoms_Å": {"As": [2.4, 2.41, 2.43, 2.43]}, "guest_off_its_site_Å": 0.05, "largest_move_of_a_host_atom_Å": 0.12, "the_cell's_moment_μB": 1, "moment_on_the_guest_μB": 0.28, "highest_filled_orbital": {"eV": -0.17, "percent_on_the_guest": 15}, "lowest_empty_orbital": {"eV": 0.63, "percent_on_the_guest": 22}}, "+1": {"nearest_atoms_Å": {"As": [2.42, 2.43, 2.43, 2.44]}, "guest_off_its_site_Å": 0.01, "largest_move_of_a_host_atom_Å": 0.07, "the_cell's_moment_μB": 2, "moment_on_the_guest_μB": 0.64, "highest_filled_orbital": {"eV": -0.03, "percent_on_the_guest": 17}, "lowest_empty_orbital": {"eV": 0.91, "percent_on_the_guest": 21}}, "0": {"nearest_atoms_Å": {"As": [2.42, 2.42, 2.43, 2.46]}, "guest_off_its_site_Å": 0.11, "largest_move_of_a_host_atom_Å": 0.18, "the_cell's_moment_μB": 1, "moment_on_the_guest_μB": 0.36, "highest_filled_orbital": {"eV": 0.19, "percent_on_the_guest": 21}, "lowest_empty_orbital": {"eV": 1.23, "percent_on_the_guest": 25}}, "-1": {"nearest_atoms_Å": {"As": [2.43, 2.45, 2.45, 2.45]}, "guest_off_its_site_Å": 0.11, "largest_move_of_a_host_atom_Å": 0.11, "the_cell's_moment_μB": 2, "moment_on_the_guest_μB": 0.77, "highest_filled_orbital": {"eV": 0.56, "percent_on_the_guest": 20}, "lowest_empty_orbital": {"eV": 1.55, "percent_on_the_guest": 33}}, "-2": {"nearest_atoms_Å": {"As": [2.43, 2.43, 2.44, 2.44]}, "guest_off_its_site_Å": 0.08, "largest_move_of_a_host_atom_Å": 0.14, "the_cell's_moment_μB": 1, "moment_on_the_guest_μB": 0.43, "highest_filled_orbital": {"eV": 0.8, "percent_on_the_guest": 24}, "lowest_empty_orbital": {"eV": 2.02, "percent_on_the_guest": 34}}}}}, "structure": {"host": {"relaxed_in": "r²SCAN", "relaxed_by": "our DFT code", "cell": {"a": 4.014, "c": 5.669}, "sites": [["Ga", "1a", 0, 0, 0], ["Al", "1c", 0.5, 0.5, 0.5], ["As", "2g", 0, 0.5, 0.2507]], "starting_structure": "an ordered model of a disordered alloy, made by putting other elements into a structure from the Materials Project or the Crystallography Open Database and relaxing it with the learned potential PET-OMat"}, "defect_in_r²SCAN": {"supercell_vectors_Å": [[-4.014, -8.028, -5.669], [4.014, -8.028, 5.669], [-8.028, 4.014, 5.669]], "the_16_nearest_atoms_from_the_guest_by_charge_Å": {"+2": [["As", 1.94, 0.01, -1.46], ["As", -1.91, 0.01, -1.5], ["As", 0.06, -2.0, 1.41], ["As", 0.05, 2.0, 1.41], ["Ga", -3.96, 0.01, -0.01], ["Al", -2.0, -1.99, 2.81], ["Al", -2.01, 1.99, 2.82], ["Ga", 4.0, 0.0, 0.0], ["Ga", 0.02, -4.01, -0.1], ["Ga", 0.06, 4.01, -0.08], ["Al", 2.08, 1.99, 2.83], ["Al", 2.08, -1.99, 2.83], ["Al", -1.95, -2.04, -2.93], ["Al", 1.99, -2.04, -2.92], ["Al", -1.95, 2.06, -2.92], ["Al", 2.0, 2.05, -2.91]], "+1, not settled": [["As", -0.02, 1.98, 1.44], ["As", 0.0, -1.98, 1.43], ["As", 1.99, -0.01, -1.43], ["As", -2.0, 0.0, -1.42], ["Ga", 0.0, 3.99, -0.06], ["Ga", -0.01, -4.0, -0.07], ["Al", 2.03, 1.99, 2.82], ["Al", 2.03, -1.99, 2.83], ["Ga", 4.01, -0.01, -0.01], ["Al", -2.04, -1.99, 2.83], ["Ga", -4.03, 0.0, -0.02], ["Al", -2.05, 2.0, 2.84], ["Al", 1.99, 2.01, -2.87], ["Al", 1.99, -2.02, -2.88], ["Al", -1.99, -2.02, -2.88], ["Al", -2.0, 2.02, -2.87]], "0, not settled": [["As", -1.91, 0.01, -1.53], ["As", 0.14, -1.92, 1.51], ["As", 0.12, 1.92, 1.51], ["As", 2.02, -0.01, -1.44], ["Ga", -3.88, 0.0, -0.05], ["Ga", 0.09, -3.91, -0.02], ["Ga", 0.1, 3.91, -0.02], ["Al", -1.91, -1.98, 2.85], ["Al", -1.93, 2.01, 2.86], ["Al", -1.91, -2.01, -2.9], ["Al", -1.93, 2.02, -2.9], ["Ga", 4.04, 0.0, -0.03], ["Al", 2.08, 1.98, -2.88], ["Al", 2.1, -2.0, -2.88], ["Al", 2.14, 2.01, 2.88], ["Al", 2.15, -2.0, 2.89]], "-1, not settled": [["As", -1.91, 0.0, -1.53], ["As", 0.13, -1.96, 1.48], ["As", 0.13, 1.97, 1.48], ["As", 2.01, 0.0, -1.43], ["Ga", -3.87, 0.0, -0.05], ["Ga", 0.08, -3.93, 0.03], ["Ga", 0.09, 3.94, 0.02], ["Al", -1.89, -2.0, 2.84], ["Al", -1.89, 2.02, 2.84], ["Al", -1.94, 2.0, -2.87], ["Al", -1.94, -2.01, -2.88], ["Ga", 4.04, 0.01, -0.03], ["Al", 2.08, 1.99, -2.85], ["Al", 2.1, -1.99, -2.85], ["Al", 2.11, -2.02, 2.88], ["Al", 2.11, 2.04, 2.87]], "-2": [["As", -2.03, -0.01, -1.36], ["As", 2.04, 0.0, -1.36], ["As", 0.0, 1.92, 1.52], ["As", 0.01, -1.92, 1.53], ["Ga", 0.0, -3.92, 0.12], ["Ga", -0.04, 3.93, 0.11], ["Al", 2.02, 1.97, -2.76], ["Al", 2.03, -1.96, -2.76], ["Al", -2.05, 1.96, -2.76], ["Al", -2.04, -1.97, -2.76], ["Ga", -4.01, 0.01, 0.01], ["Ga", 4.01, 0.02, 0.03], ["Al", -1.99, -2.0, 2.9], ["Al", -1.98, 2.03, 2.9], ["Al", 1.98, -2.02, 2.92], ["Al", 1.98, 2.04, 2.92]]}}}, "notes": {"on all the methods": ["Charges from +3 to −3 were calculated, in a supercell of 48 atoms whose images lie 10.6 Å apart. There, at one mean-value k-point, away from Γ, VASP relaxed 65 defect structures with PBEsol, and then, with r²SCAN, the best at each charge that the defect held. A relaxation stops, often at its first step in the second functional, once it is predicted to gain under 4 meV more in the first or 8 meV in the second (16 after its first step), and that gain is counted. One that runs out of steps may have up to 50 meV left. The size correction (after Kumagai and Oba) uses a static permittivity of 11.8. Of the structures in PBEsol, 40 began from random distortions, at charges of +2, +1, 0, −1, −2 and −3. Where PBEsol left other forms near the best there, the lowest few were relaxed in r²SCAN too. That stage found no clearly lower state that is counted.", "Only the nearest neighbours are listed, so longer bonds may be left out.", "Every value leaves out spin–orbit coupling, which in r²SCAN narrows the host's gap by 0.10 eV (7%). It is strong in the 5d shell of Pt, so any level or spin that involves that shell is less sure.", "The host was relaxed with its symmetry kept. On a coarser k-mesh that both codes took, VASP's gap with the supercell's PAW files differs from our DFT code's in HSE06 by −0.003 eV (−0.2%), and in DD-RSH-CAM by −0.003 eV (−0.2%).", "DD-RSH-CAM's share of exact exchange comes from the electronic permittivity in r²SCAN, and wasn't made self-consistent. Fitted to the screening in the random-phase approximation on r²SCAN's bands, its inverse range is 1.20 Å⁻¹.", "The search can still miss a lower structure. In 91 settled defects of a random sample, twelve further random starting structures at each charge that they held lowered the least energy at some Fermi level by over 0.1 eV in 11, in r²SCAN's first supercell. The median of those falls was 0.4 eV (17% of the gap), and the largest 1.9 eV. Counting unstable charges too, 27 of 424 states fell by over 0.1 eV. This record's values include no such further random structures.", "To scale any error here, 0.1 eV is 5.4% of this crystal's gap in HSE06. The tests and other runs of ours that the methods' notes cite mostly used earlier builds of the programs."], "on r²SCAN": ["Aligned by the mean electrostatic potential, HSE06's valence-band top lies 0.20 eV below r²SCAN's, and its conduction-band bottom 0.19 eV above r²SCAN's, whose gap is 1.45 eV with the supercell's settings. Unless it is said below, a deep level stays put while those edges move, so its depth changes by that edge's shift.", "With r²SCAN, VASP also relaxed the states that are stable or nearly so in a larger supercell, of 96 atoms whose images lie 13.9 Å apart, and corrected them likewise. That changed their energies by +0.14 eV at +2, +0.23 eV at +1, +0.22 eV at 0, +0.07 eV at −1 and +0.07 eV at −2. In that cell they and the perfect crystal were last relaxed with four k-points in place of one, which by itself changed their energies by up to 0.13 eV. The results include those changes, while the structures and the relaxation that follows a capture are the first cell's. Any other charge takes the change of the nearest one that was repeated. Counting from the valence-band top, the first cell alone gave (+1/0) at 0.46 eV; (0/−1) at 1.03 eV; (−1/−2) at 1.52 eV. A still larger cell might move (0/−1) and the formation energy by up to as much again, either way.", "Where one more hole or electron leaves the structure and the other spins much as they were, the number of such carriers that are taken to move with their band edge grows by at most one, and beyond the stable charges it doesn't fall. ", "At a charge of +1, with two unpaired electrons and 46% of the atoms' spin on one Pt, it has 4 As at 2.45 Å, where Ga had 4 As at 2.46 Å. At a charge of 0, with one unpaired electron and 49% of the atoms' spin on one Pt, it has 4 As at 2.44 to 2.47 Å, where Ga had 4 As at 2.46 Å. At a charge of +2, with one unpaired electron and 41% of the atoms' spin on one Pt, it has 4 As at 2.44 Å, where Ga had 4 As at 2.46 Å. At a charge of −1, with two unpaired electrons and 51% of the atoms' spin on one Pt, it has 4 As at 2.46 Å, where Ga had 4 As at 2.46 Å. At a charge of −2, with one unpaired electron and 53% of the atoms' spin on one Pt, it has 4 As at 2.45 Å, where Ga had 4 As at 2.46 Å.", "These energies put the crystal 4 meV per atom above its competing phases of other formulas, which is within the functional's error, so it is taken as level with them, which narrows the chemical potentials' range or fixes them.", "At a charge of 0 the defect can capture an electron from the conduction-band bottom, which frees 0.96 eV. The atoms then move, by 1.3 amu^½ Å in mass-weighted distance, and give 0.12 eV to phonons, so the emission peaks at 0.84 eV. Of that relaxation, 0.03 eV is the correction for the cell's size, mostly for the ions' polarisation beyond it. The motion and its forces are only those within the cell. By the forces that set off that motion, the phonons' mean energy is 31 meV, and so the Huang–Rhys factor is 4.0. That makes the band 0.15 eV wide at half its height in the cold, and 0.20 eV at 300 K. The two states' parabolas cross 1.4 eV up, which is the classical barrier to capture without light. Any error in HSE06's gap passes into these energies. Stiff modes rule the phonons' mean energy, so the Huang–Rhys factor is a lower bound. This isn't the light of a transition within Pt's own d or f shells, which wasn't calculated. In our tests of an earlier version of this method in GaN, emission peaks were 0.15 to 0.9 eV too low, or 4 to 26% of its gap.", "Where Pt has a partly filled d or f shell, its levels are less sure, since r²SCAN misplaces such a shell. The spin isn't settled, since in the first supercell, with no unpaired electrons the charge of +1 lies only about 0.04 eV higher than with two; and with three unpaired electrons the charge of 0 lies only about 0.07 eV higher than with one; and with no unpaired electrons the charge of −1 lies only about 0.01 eV higher than with two. That near the valence-band top, and at so high a charge, (+2/+1) may not lie in the gap at all, given the error of the correction for the cell's size.", "At a charge of +3, where it isn't stable, the last carriers may be the band's own, which only so small a cell holds near the defect. The level (+2/+1) lies inside r²SCAN's own valence band, and would leave the gap if it moved with that edge to HSE06's.", "The chemical potentials rest on energies at 0 K in r²SCAN, by our DFT code, of the elements, the host and any competing phases, each relaxed within its symmetry and searched for lower magnetic states in small cells. Those phases were picked from lists of known and predicted crystals by earlier calculations and learned potentials' estimates, so one may have been missed. Unmeasured cells that seem to be only the host with a little of the guest weren't counted."], "on HSE06": ["Our DFT code then relaxed the perfect cell and ten of the defect's structures in HSE06, on the same lattice. The perfect cell's atoms hardly moved. The valence-band top and the gap of 1.85 eV are HSE06's by our DFT code for the crystal's own cell, whose atoms were relaxed likewise, but on a k-mesh and with its symmetry kept. That hardly changed the gap.", "At each structure's end our DFT code searched for a lower electronic state, with the net spin free. The atoms were held in that search, so it can miss a state that is lower only once they have moved. For the states that count it found none more than 0.03 eV lower.", "With r²SCAN, VASP also relaxed the states that are stable or nearly so in a larger supercell, of 96 atoms whose images lie 13.9 Å apart, and corrected them likewise. That changed their energies by +0.14 eV at +2, +0.23 eV at +1, +0.22 eV at 0, +0.07 eV at −1 and +0.07 eV at −2. In that cell they and the perfect crystal were last relaxed with four k-points in place of one, which by itself changed their energies by up to 0.13 eV. HSE06 wasn't run in that cell, and its energies at those charges are given the same changes. A still larger cell might move a level by up to as much again, either way. Any other charge takes the change of the nearest one that was repeated.", "As the Fermi level rises through the gap, the defect's charge goes from +1 to 0, then −1, then −2. (+1/0) lies 0.33 eV above the valence-band top and 1.51 eV below the conduction-band bottom. (0/−1) lies 0.82 eV above the valence-band top and 1.03 eV below the conduction-band bottom. (−1/−2) lies 1.50 eV above the valence-band top and 0.34 eV below the conduction-band bottom.", "Counting from the valence-band top, the study from r²SCAN's energies, in the same gap, has (+2/+1) at 0.05 eV; (+1/0) at 0.45 eV; (0/−1) at 0.88 eV; (−1/−2) at 1.52 eV.", "At a charge of +1, with two unpaired electrons and 32% of the atoms' spin on one Pt, it has 4 As at 2.44 Å, where Ga had 4 As at 2.46 Å. At a charge of 0, with one unpaired electron and 54% of the atoms' spin on one Pt and one As, it has 4 As at 2.43 to 2.47 Å, where Ga had 4 As at 2.46 Å. At a charge of −1, with two unpaired electrons and 38% of the atoms' spin on one Pt, it has 4 As at 2.45 Å, where Ga had 4 As at 2.46 Å. At a charge of −2, with one unpaired electron and 42% of the atoms' spin on one Pt, it has 4 As at 2.44 Å, where Ga had 4 As at 2.46 Å.", "The defect's own relaxation in HSE06 gained 0.01 eV at +3, 0.01 eV at +2, 0.01 eV at +1, 0.01 eV at 0, 0.01 eV at −1, 0.01 eV at −2 and 0.00 eV at −3.", "At a charge of 0 the defect can capture an electron from the conduction-band bottom, which frees 1.03 eV. The atoms then move, by 1.6 amu^½ Å in mass-weighted distance, and give 0.14 eV to phonons, so the emission peaks at 0.89 eV. Of that relaxation, 0.04 eV is the correction for the cell's size, mostly for the ions' polarisation beyond it. The motion and its forces are only those within the cell. By the forces that set off that motion, the phonons' mean energy is 29 meV, and so the Huang–Rhys factor is 4.8. That makes the band 0.15 eV wide at half its height in the cold, and 0.21 eV at 300 K. The two states' parabolas cross 1.4 eV up, which is the classical barrier to capture without light. Any error in HSE06's gap passes into these energies. Stiff modes rule the phonons' mean energy, so the Huang–Rhys factor is a lower bound. This isn't the light of a transition within Pt's own d or f shells, which wasn't calculated. This hybrid's light, as it's calculated here, wasn't checked against measurement.", "Where Pt has a partly filled d or f shell, its levels are less sure, since its starting structures and spins come from semilocal functionals, and a hybrid too can misplace such a shell."], "on DD-RSH-CAM": ["Our DFT code then relaxed the perfect cell and ten of the defect's structures in DD-RSH-CAM, on the same lattice. The perfect cell's atoms moved by up to 0.01 Å, which gained 0.01 eV, and the defect's structures were given the same moves beforehand. The valence-band top and the gap of 2.01 eV are DD-RSH-CAM's by our DFT code for the crystal's own cell, whose atoms were relaxed likewise, but on a k-mesh and with its symmetry kept. That narrowed the gap by 0.01 eV. DD-RSH-CAM's share of exact exchange falls from 100% at short range to 10% at long range, which is the inverse of the crystal's electronic permittivity, and is half way between at 0.4 Å.", "At each structure's end our DFT code searched for a lower electronic state, with the net spin free. The atoms were held in that search, so it can miss a state that is lower only once they have moved. For the states that count it found none more than 0.03 eV lower.", "With r²SCAN, VASP also relaxed the states that are stable or nearly so in a larger supercell, of 96 atoms whose images lie 13.9 Å apart, and corrected them likewise. That changed their energies by +0.14 eV at +2, +0.23 eV at +1, +0.22 eV at 0, +0.07 eV at −1 and +0.07 eV at −2. In that cell they and the perfect crystal were last relaxed with four k-points in place of one, which by itself changed their energies by up to 0.13 eV. DD-RSH-CAM wasn't run in that cell, and its energies at those charges are given the same changes. A still larger cell might move a level by up to as much again, either way. Any other charge takes the change of the nearest one that was repeated.", "As the Fermi level rises through the gap, the defect's charge goes from +2 to +1, then 0, then −1, then −2. (+2/+1) lies 0.01 eV above the valence-band top and 2.00 eV below the conduction-band bottom. (+1/0) lies 0.38 eV above the valence-band top and 1.63 eV below the conduction-band bottom. (0/−1) lies 0.86 eV above the valence-band top and 1.16 eV below the conduction-band bottom. (−1/−2) lies 1.56 eV above the valence-band top and 0.45 eV below the conduction-band bottom.", "Counting from the valence-band top, the study from r²SCAN's energies, in HSE06's gap of 1.8 eV, has (+2/+1) at 0.05 eV; (+1/0) at 0.45 eV; (0/−1) at 0.88 eV; (−1/−2) at 1.52 eV. That puts (+2/+1) 1.80 eV, (+1/0) 1.40 eV, (0/−1) 0.96 eV and (−1/−2) 0.32 eV below HSE06's conduction-band bottom.", "At a charge of +1, with two unpaired electrons and 32% of the atoms' spin on one Pt, it has 4 As at 2.43 Å, where Ga had 4 As at 2.46 Å. At a charge of +2, with one unpaired electron and 46% of the atoms' spin on one Pt and one As, it has 4 As at 2.40 to 2.43 Å, where Ga had 4 As at 2.46 Å. At a charge of 0, with one unpaired electron and 55% of the atoms' spin on one Pt and one As, it has 4 As at 2.42 to 2.46 Å, where Ga had 4 As at 2.46 Å. At a charge of −1, with two unpaired electrons and 38% of the atoms' spin on one Pt, it has 4 As at 2.45 Å, where Ga had 4 As at 2.46 Å. At a charge of −2, with one unpaired electron and 43% of the atoms' spin on one Pt, it has 4 As at 2.44 Å, where Ga had 4 As at 2.46 Å.", "The defect's own relaxation in DD-RSH-CAM gained 0.01 eV at +3, 0.01 eV at +2, 0.01 eV at +1, 0.02 eV at 0, 0.01 eV at −1, 0.01 eV at −2 and 0.01 eV at −3.", "At a charge of 0 the defect can capture an electron from the conduction-band bottom, which frees 1.16 eV. The atoms then move, by 1.6 amu^½ Å in mass-weighted distance, and give 0.14 eV to phonons, so the emission peaks at 1.01 eV. Of that relaxation, 0.03 eV is the correction for the cell's size, mostly for the ions' polarisation beyond it. The motion and its forces are only those within the cell. By the forces that set off that motion, the phonons' mean energy is 29 meV, and so the Huang–Rhys factor is 4.9. That makes the band 0.15 eV wide at half its height in the cold, and 0.21 eV at 300 K. The two states' parabolas cross 1.8 eV up, which is the classical barrier to capture without light. Any error in DD-RSH-CAM's gap passes into these energies. Stiff modes rule the phonons' mean energy, so the Huang–Rhys factor is a lower bound. This isn't the light of a transition within Pt's own d or f shells, which wasn't calculated. This hybrid's light, as it's calculated here, wasn't checked against measurement.", "Where Pt has a partly filled d or f shell, its levels are less sure, since its starting structures and spins come from semilocal functionals, and a hybrid too can misplace such a shell. That near the valence-band top, and at so high a charge, (+2/+1) may not lie in the gap at all, given the error of the correction for the cell's size."]}, "run_times": ["HSE06 single point, with a search for lower states, in our DFT code (48 atoms): 12 s on one H200.", "HSE06 relaxation, with a search for lower states, in our DFT code (48 atoms): 17 s on one H200.", "HSE06 band edges of the host in our DFT code, 2 runs (4 atoms): 5 to 9 s each on 16 vCPUs (AMD EPYC).", "HSE06 relaxation of the host's own cell in our DFT code (4 atoms): 9 s on 8 vCPUs (AMD EPYC).", "HSE06 relaxation, with a search for lower states, in our DFT code, 10 runs (48 atoms): 197 to 1,233 s each on 8 vCPUs (AMD EPYC, Intel Xeon).", "DD-RSH-CAM single point, with a search for lower states, in our DFT code (48 atoms): 21 s on one H200.", "DD-RSH-CAM relaxation, with a search for lower states, in our DFT code (48 atoms): 13 s on one H100.", "DD-RSH-CAM band edges of the host in our DFT code, 2 runs (4 atoms): 5 to 10 s each on 16 vCPUs (AMD EPYC).", "DD-RSH-CAM relaxation of the host's own cell in our DFT code (4 atoms): 11 s on 8 vCPUs (AMD EPYC).", "DD-RSH-CAM relaxation, with a search for lower states, in our DFT code, 10 runs (48 atoms): 266 to 1,311 s each on 8 vCPUs (AMD EPYC, Intel Xeon).", "HSE06 single point, with a search for lower states, in our DFT code (48 atoms): 734 s on 8 vCPUs (Intel Xeon).", "DD-RSH-CAM single point, with a search for lower states, in our DFT code (48 atoms): 275 s on 8 vCPUs (AMD EPYC).", "HSE06 single point of a reference in our DFT code, 2 runs (1 to 4 atoms): 9 to 31 s each on 8 vCPUs (AMD EPYC).", "r²SCAN single point, with a search for lower states, in our DFT code, 6 runs (48 atoms): 45 to 298 s each on 8 vCPUs (AMD EPYC, Intel Xeon).", "r²SCAN single point of a reference in our DFT code, 2 runs (1 to 4 atoms): 3 to 5 s each on 8 vCPUs (AMD EPYC)."]}